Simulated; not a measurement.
{"formula": "CrCl3", "space_group": "R-3", "property": "one free layer's structure and bands, and the energy to peel it off the crystal", "method": {"name": "r²SCAN+U+rVV10 (U = 1 eV on Cr), with HSE06 for the gap that is marked so", "program": "dft", "known_error": "Layers with moments or a Hubbard U are all but untested against measurement, and in our tests of r²SCAN+rVV10 on others its exfoliation energies lay within the wide scatter of measurements for three crystals and 35% under the one measurement for a fourth, the gaps of 11 monolayers were on average a fifth narrower than tunnelling spectra give on a substrate (which itself narrows them), and the ionisation energies of three dichalcogenides were within 0.15 eV of the usual values on a substrate, so that with the narrow gaps their affinities came out 0.4 to 0.6 eV too large, while wide-gap BN's ionisation energy was 1.5 eV too small. Those tests were all without HSE06."}, "notes": ["The layer's gap and levels depend on the Hubbard U, and on the program: in our tests on three such layers, two programs' gaps differed by 0.03 to 0.5 eV.", "The layer's values leave out spin–orbit coupling.", "The free layer keeps the order of spins that it has within the crystal, and no other was tried.", "The shortest contact between the crystal's layers is Cl–Cl.", "The layer was relaxed with about 14 Å of vacuum between its images, keeping its symmetry, and wasn't tested for distortions or unstable vibrations. Its cell is converged to about 0.3% by its stress, with any steps made between relaxations in fixed cells.", "The space group and the ground state are the bulk crystal's, as are the sizes of the errors in the later notes, though their warnings about the method hold for the layer too.", "The remaining notes are on the crystal's structure and ground state.", "In our tests on five chlorides and bromides, the gap in r²SCAN with a U was up to 1.5 eV too narrow.", "r²SCAN+U+rVV10 can choose the wrong magnetic order, or give one to a crystal that really has none."], "caution": "Some of these results are doubtful; see the notes after them.", "values": {"exfoliation_energy_meV_per_Å2": 13.0, "exfoliation_energy_meV_per_atom": 50, "layer_band_gap_eV": 2.82, "layer_gap_is_direct": null, "layer_least_direct_gap_within_one_spin_eV": 2.85, "layer_least_direct_gap_at": "M", "layer_band_gap_hse06_eV": 4.09, "layer_ionisation_energy_eV": 7.72, "layer_electron_affinity_eV": 4.9, "layer_magnetic_order": "ferromagnetic", "layer_net_moment_μB_per_formula_unit": 3.0, "layer_thickness_between_outermost_nuclei_Å": 2.67, "layer_strain_when_freed_percent": 0.0, "layer_spacing_in_the_crystal_Å": 5.75, "shortest_contact_between_layers_Å": 3.64}, "structure": {"free_layer": {"layer_group_in_its_standard_setting": "p-31m", "cell": {"a": 5.973, "b": 5.973, "gamma": 120.0}, "columns": ["element", "x", "y", "height_Å", "moment_within_its_sphere_μB"], "atoms": [["Cr", 0.3333, 0.6667, 0.0, 2.74], ["Cr", 0.6667, 0.3333, 0.0, 2.74], ["Cl", 0.0, 0.3535, -1.337, -0.03], ["Cl", 0.3535, 0.0, -1.337, -0.03], ["Cl", 0.6465, 0.6465, -1.337, -0.03], ["Cl", 0.0, 0.6465, 1.337, -0.03], ["Cl", 0.3535, 0.3535, 1.337, -0.03], ["Cl", 0.6465, 0.0, 1.337, -0.03]], "relaxed_in": "r²SCAN+U+rVV10 (U = 1 eV on Cr)"}, "bulk_crystal": {"cell": {"a": 5.973, "c": 17.251}, "sites": [["Cr", "6c", 0, 0, 0.1665], ["Cl", "18f", 0.0007, 0.3532, 0.4226]], "relaxed_in": "r²SCAN+U+rVV10 (U = 1 eV on Cr)", "starting_structure": "a calculated one from the Materials Project"}}, "ground_state": {"method": "r²SCAN+U+rVV10", "program": "dft", "energy_above_hull_meV_per_atom": 0, "magnetic_order": "ferromagnetic", "kind_of_order_is_decided_in_this_method": false}, "notes_on_the_results": {"notes": ["The layer's gap comes out indirect, with its valence top at M and its conduction bottom at a point 0.6 of the way from Γ to K, but by under 0.1 eV, too little for the method to settle.", "In HSE06, by the DFT code, at the same positions and without spin–orbit coupling, the layer's gap is 4.09 eV. The crystal's gap in HSE06 is 3.88 eV.", "The remaining notes are on the crystal's structure and ground state.", "The magnetic order is undecided, since the lowest states are too close to rank with confidence.", "The gap depends on the order: in r²SCAN+U+rVV10 and on the same k-points, another state, with opposed spins and no net moment, has a gap that is 0.15 eV wider."]}, "run_times": {"this_property": ["r²SCAN+U+rVV10 single point, 6 runs (8 atoms, spin-polarised): from 10 s (16 k-points, cell with vacuum) to 22 s (80 k-points) on 4 vCPUs (AMD EPYC), summing to 88 s.", "r²SCAN+U+rVV10 single point, 2 runs (8 atoms, 80 k-points, spin-polarised): 8 s each on 16 vCPUs (AMD EPYC).", "r²SCAN+U+rVV10 relaxation in a fixed cell, 2 runs (8 atoms, 16 k-points, spin-polarised, cell with vacuum): 18 s (3 steps) and 18 s (4 steps) on 4 vCPUs (AMD EPYC).", "r²SCAN+U+rVV10 single point with band energies, 2 runs (8 atoms, 16 k-points, spin-polarised, cell with vacuum): 13 s (bands at 18 k-points) and 17 s (bands at 21 k-points) on 16 vCPUs (AMD EPYC).", "HSE06 single point with band energies, 2 runs (8 atoms, spin-polarised): 22 s (50 k-points, bands at 4 k-points) and 26 s (12 k-points, bands at 2 k-points, cell with vacuum) on 16 vCPUs (AMD EPYC).", "Together these used 33 vCPU-minutes."]}}